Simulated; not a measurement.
{"subject": "Diffusion of one Mo adatom at an A step (with a square microfacet) of Al(111)", "series": ["Adatoms at an A step (with a square microfacet) of Al(111), in which the adatom changes", "Mo adatoms at an A step (with a square microfacet) of metals' close-packed faces, in which the substrate's metal changes"], "substrate": "The cell has Al₈₀ and one adatom, in 11.28 × 11.63 Å at 90°, and is 24.7 Å high. It was cut from the fcc crystal (a = 3.990 Å in r²SCAN+rVV10), with close-packed rows along x, and its lowest 40 atoms are held. The slab is the vicinal (3 2 2) face, whose straight steps have no kinks and lie only four or five rows apart. The clean slab was relaxed in each semilocal method, also from one random shake, which found nothing lower by over 0.02 eV. No other reconstruction was tried, whatever the real face does.", "method": {"r²SCAN+rVV10": "Plane-wave PAW in the DFT code, with a cutoff of 450 eV (the middle of a smooth one), 3 × 3 k-points centred on Γ, Gaussian smearing of 0.15 eV extrapolated to zero, and a dipole correction. Spin is collinear, with a free moment. Each site and saddle is converged to 0.03 eV/Å on DFT's own forces, and each saddle's DFT curvature along its path is negative or nearly zero, unless a doubt says otherwise. Forces had an SCF tolerance of 1e-6 eV an atom, which is looser than the default. Each energy had the default, and the program's search for lower electronic states.", "PBEsol": "Converged in the same way at its own lattice constant (+0.6%), with a cutoff of 420 eV. r²SCAN+rVV10's points didn't give its barriers, so it had a search of its own, from those paths.", "RPBE": "Converged in the same way at its own lattice constant (+1.9%), with a cutoff of 420 eV. It had a search of its own, from r²SCAN+rVV10's paths. Its search took in a site that another search had found, and that proved lower in this method.", "search": "The learned potential PET-MAD-S v1.6.0 and then PET-OMat-S v1.0.0, corrected to this case's 58 r²SCAN+rVV10 points, proposed the structures. From 19 unlike places it found 6 sites and traced 6 paths between sites, and 2 exchanges with one surface atom, of which DFT followed the lowest if it came within about 0.6 eV of the hops. Every energy here is DFT's, but which sites a saddle joins, and the stability of each point in other directions, rest on that corrected potential.", "left_out": "The energies have no zero-point or thermal part, and no spin–orbit coupling. The cell is neutral, and the surface has no defects but those named."}, "known_errors": ["Against 5 measured barriers along steps, r²SCAN+rVV10's median error is 35% (0.27 eV), and against 10 measured Ehrlich–Schwoebel barriers it is 0.15 eV (120% of their mean size), with 0.68 eV the worst. PBEsol's are 39% and 136%, and RPBE's 30% and 98%. Always guessing the median measured value would err by 18% and 0.05 eV (44%), so both miss our marks. It was noticed afterwards that one measured descent probably counts from a trap at the step's brink. Counted so, r²SCAN+rVV10's median error falls to 0.10 eV (85%), which still misses. Real steps have kinks, at which descent can be easier. On flat faces, mostly of metals, r²SCAN+rVV10's barriers have a median error of 26% against 87 measurements, which misses our mark of 20%.", "Against 26 measured adsorption energies of metal atoms, nearly all on metals, r²SCAN+rVV10's median error is 26% (0.53 eV; always guessing the measured median gives 15%), and it binds too strongly in 21. That misses our mark of 10%.", "A harder search from other starts, begun on another potential, was made for 7 random cases of this sort (1 slower one had not ended, and may do worse). It changed none of 27 barriers by over 0.03 eV, and 1 more had a value in only one of the searches. Rearranged structures are only met by chance, and it met one over 0.1 eV below the usual search's lowest in none of those cases.", "In 4 random cases at steps, one more layer with a finer k-mesh and more vacuum changed barriers by a mean of 0.02 eV (4% of their mean size) and at most 0.05 eV, and adsorption energies by a mean of 0.01 eV (1% or less of their mean size) and at most 0.01 eV. It changed one case's Ehrlich–Schwoebel barriers by more, from +0.09 to -0.06 eV by a hop, and from -0.07 to -0.16 by exchange. Wider terraces weren't tried. "], "meanings": "An adsorption energy is from the clean slab and the free atom, and is negative where the atom binds. The terrace's hop runs along the step, between the first and second rows behind the edge's own. A barrier for descending counts from the lowest site at the brink, or from the terrace's if the brink has none. An Ehrlich–Schwoebel barrier is the descent's saddle less that of the terrace's hop. In an exchange the adatom takes the place of an atom of the edge, and pushes it out to the step's foot. Exchange on the terrace and along the foot isn't covered, though on some (100) faces it is the terrace's easier move. Here the descents count from the brink in r²SCAN+rVV10 and RPBE, but from the terrace in PBEsol, so those barriers aren't like for like.", "doubts": ["Some of these results are doubtful; see the notes after them."], "energies_eV": {"barrier for hopping on the terrace": {"r²SCAN+rVV10": 0.129}, "barrier for hopping along the step's foot": {"r²SCAN+rVV10": 0.634, "PBEsol": 0.57, "RPBE": 0.54}, "barrier for descending by a hop": {"r²SCAN+rVV10": 0.792, "PBEsol": 1.387, "RPBE": 0.986}, "Ehrlich–Schwoebel barrier, by a hop": {"r²SCAN+rVV10": 0.523, "PBEsol": 1.118}, "barrier for descending by exchange": {"PBEsol": 0.311, "RPBE": 0.004}, "Ehrlich–Schwoebel barrier, by exchange": {"PBEsol": 0.041}, "energy at the step's foot, from the terrace": {"r²SCAN+rVV10": -1.521, "PBEsol": -1.596, "RPBE": -1.434}, "adsorption energy at the step's foot": {"r²SCAN+rVV10": -4.14, "PBEsol": -5.3, "RPBE": -4.107}, "adsorption energy in the rearranged structure": {"r²SCAN+rVV10": -6.403}}, "not_found": ["The barrier for hopping on the terrace isn't given in RPBE, as RPBE's lowest route runs below the site from which it starts, by 0.12 eV on the corrected potential, so the atom may be trapped on the way. That route's top lies 0.24 eV above the site.", "Nor is any Ehrlich–Schwoebel barrier given in RPBE, as those count from the terrace's saddle.", "r²SCAN+rVV10 has no barrier for descending by exchange, as it puts the saddle's structure 0.001 eV below the site's."], "agreement_between_methods": ["The barrier for hopping along the step's foot spans 0.094 eV among these 3 methods, or 16% of their mean size.", "They disagree on the sign of the Ehrlich–Schwoebel barrier, by exchange.", "The adsorption energy at the step's foot spans 1.193 eV among these 3 methods, or 26% of their mean size.", "Of descent by a hop and descent by exchange, descent by exchange is lower in PBEsol and RPBE."], "rates_per_second": {"about": "At 25, 100, 250 and 400 °C, for crossing one copy of that saddle from the site that its barrier counts from, by transition-state theory with no tunnelling or recrossing. Every method takes r²SCAN+rVV10's prefactors, which treat the adatom alone, on a held slab, as a quantum harmonic oscillator. The prefactors haven't been checked against measurements, and an error of 0.1 eV in a barrier changes a rate 49-fold at 25 °C and 5.6-fold at 400 °C.", "hopping on the terrace": {"prefactor": "3.8e12, 3.8e12, 3.8e12, 3.8e12 (from vibrations of 2.6, 3.9 and 4.4 THz at the site, and 2.8 and 4.1 THz across the saddle)", "note": "The barrier is under 3 kT from 250 °C in r²SCAN+rVV10. The motion is then no longer by separate hops, and the rate is only a scale.", "r²SCAN+rVV10": "2.5e10, 6.9e10, 2.2e11, 4.1e11", "PBEsol": "1.0e8, 8.6e8, 9.5e9, 3.6e10", "fastest_over_slowest": "2.4e2, 80, 23, 11"}, "hopping along the step's foot": {"prefactor": "5.5e12, 5.4e12, 5.4e12, 5.3e12 (from vibrations of 4.1, 5.5 and 5.5 THz at the site, and 4.6 and 5.1 THz across the saddle)", "r²SCAN+rVV10": "1.1e2, 1.5e4, 4.2e6, 9.6e7", "PBEsol": "1.3e3, 1.1e5, 1.7e7, 2.9e8", "RPBE": "4.1e3, 2.8e5, 3.4e7, 4.8e8", "fastest_over_slowest": "39, 19, 8, 5.1"}, "descending by a hop": {"prefactor": "6.1e12, 6.0e12, 6.0e12, 5.9e12 (from vibrations of 3.3, 4.4 and 4.5 THz at the site, and 2.9 and 3.7 THz across the saddle)", "r²SCAN+rVV10": "2.5e-1, 1.2e2, 1.4e5, 7.0e6", "PBEsol": "2.2e-11, 1.1e-6, 2.6e-1, 2.5e2", "RPBE": "1.3e-4, 2.9e-1, 1.9e3, 2.5e5", "fastest_over_slowest": "1.1e10, 1.1e8, 5.4e5, 2.8e4"}, "descending by exchange": {"prefactor": "3.8e12, 3.8e12, 3.8e12, 3.8e12 (assumed to be that for hopping on the terrace, so these rates may be tenfold off or more)", "note": "The barrier is under 3 kT from 25 °C in RPBE. The motion is then no longer by separate hops, and the rate is only a scale.", "PBEsol": "2.1e7, 2.4e8, 3.8e9, 1.8e10", "RPBE": "3.3e12, 3.4e12, 3.5e12, 3.5e12", "fastest_over_slowest": "1.5e5, 1.4e4, 9.1e2, 2.0e2"}}, "sites_and_saddles_in_r²SCAN+rVV10": {"terrace site": {"nearest_neighbours_A": "1 Al at 2.49, 1 Al at 2.50, 1 Al at 2.69, 1 Al at 2.78", "distance_beyond_the_edge's_row_A": -3.5, "height_over_the_edge's_row_A": 1.74, "most_displaced_atom_of_the_slab": "Al, by 0.36 Å", "adatom's_Hirshfeld_moment_muB": 2.66, "cell's_moment_muB": 2.76, "change_in_the_work_function_eV": -0.3, "atoms_around_the_adatom_A": "Mo 0.00 0.00 0.00; Al 0.74 1.10 -2.12; Al -0.95 -1.69 -1.58; Al 1.91 -1.37 -1.31; Al -2.04 0.89 -1.65; Al 0.56 -3.90 -1.00; Al 0.60 -1.12 -3.93; Al 3.52 0.98 -1.97"}, "saddle on the terrace": {"energy_over_the_terrace_site_eV": 0.129, "nearest_neighbours_A": "1 Al at 2.56, 1 Al at 2.59, 1 Al at 2.62", "distance_beyond_the_edge's_row_A": -3.98, "height_over_the_edge's_row_A": 1.92, "most_displaced_atom_of_the_slab": "Al, by 0.13 Å", "adatom's_Hirshfeld_moment_muB": 3.41, "cell's_moment_muB": 3.43, "change_in_the_work_function_eV": -0.33, "adatom's_rough_share_of_the_motion_along_the_path": 0.62, "atoms_around_the_adatom_A": "Mo 0.00 0.00 0.00; Al 1.34 0.48 -2.13; Al -0.20 -2.04 -1.58; Al -1.63 0.45 -2.00; Al 2.62 -1.93 -1.52; Al -0.16 2.80 -2.47; Al -3.02 -1.97 -1.58"}, "site at the brink": {"energy_over_the_terrace_site_eV": -0.14, "nearest_neighbours_A": "1 Al at 2.49, 1 Al at 2.51, 1 Al at 2.65, 1 Al at 2.70", "distance_beyond_the_edge's_row_A": -0.88, "height_over_the_edge's_row_A": 1.53, "most_displaced_atom_of_the_slab": "Al, by 0.78 Å", "adatom's_Hirshfeld_moment_muB": 2.44, "cell's_moment_muB": 2.53, "change_in_the_work_function_eV": -0.3, "atoms_around_the_adatom_A": "Mo 0.00 0.00 0.00; Al -1.00 -1.82 -1.38; Al 0.96 1.37 -1.87; Al 2.10 -1.09 -1.19; Al -1.85 1.04 -1.66; Al 0.78 -0.90 -3.66; Al -3.60 -1.17 -1.27"}, "saddle of the descent by a hop": {"energy_over_the_terrace_site_eV": 0.652, "nearest_neighbours_A": "2 Al at 2.62", "distance_beyond_the_edge's_row_A": 0.93, "height_over_the_edge's_row_A": 1.88, "most_displaced_atom_of_the_slab": "Al, by 0.13 Å", "adatom's_Hirshfeld_moment_muB": 4.3, "cell's_moment_muB": 4.25, "change_in_the_work_function_eV": -0.5, "adatom's_rough_share_of_the_motion_along_the_path": 0.92, "atoms_around_the_adatom_A": "Mo 0.00 0.00 0.00; Al 1.54 0.54 -2.05; Al -1.54 0.54 -2.05; Al 0.00 2.85 -2.49; Al 1.41 -1.62 -3.84; Al -1.41 -1.62 -3.84"}, "saddle of the descent by exchange, whose barrier isn't given": {"energy_over_the_terrace_site_eV": -0.141, "nearest_neighbours_A": "1 Al at 2.49, 1 Al at 2.51, 1 Al at 2.65, 1 Al at 2.69", "distance_beyond_the_edge's_row_A": -0.85, "height_over_the_edge's_row_A": 1.48, "most_displaced_atom_of_the_slab": "Al, by 0.87 Å", "adatom's_Hirshfeld_moment_muB": 2.44, "cell's_moment_muB": 2.52, "change_in_the_work_function_eV": -0.28, "adatom's_rough_share_of_the_motion_along_the_path": 0.33, "atoms_around_the_adatom_A": "Mo 0.00 0.00 0.00; Al -0.99 -1.85 -1.34; Al 1.00 1.41 -1.82; Al 2.15 -1.05 -1.14; Al -1.82 1.10 -1.64; Al 0.82 -0.85 -3.60; Al -3.55 -1.10 -1.21"}, "site at the step's foot": {"energy_over_the_terrace_site_eV": -1.521, "nearest_neighbours_A": "2 Al at 2.47, 2 Al at 2.54, 1 Al at 2.72, 1 Al at 2.93", "distance_beyond_the_edge's_row_A": 1.9, "height_over_the_edge's_row_A": -0.49, "most_displaced_atom_of_the_slab": "Al, by 0.29 Å", "adatom's_Hirshfeld_moment_muB": 0.61, "cell's_moment_muB": 0.56, "change_in_the_work_function_eV": -0.08, "atoms_around_the_adatom_A": "Mo 0.00 0.00 0.00; Al 1.63 -0.21 -1.85; Al -1.63 -0.21 -1.85; Al 1.56 1.99 0.21; Al -1.56 1.99 0.21; Al 0.00 -2.46 -1.18; Al 0.00 2.03 -2.12; Al -2.85 -2.59 -1.31; Al 2.85 -2.59 -1.31"}, "saddle along the step's foot": {"energy_over_the_terrace_site_eV": -0.887, "nearest_neighbours_A": "1 Al at 2.41, 2 Al at 2.60, 1 Al at 2.65", "distance_beyond_the_edge's_row_A": 2.78, "height_over_the_edge's_row_A": -0.6, "most_displaced_atom_of_the_slab": "Al, by 0.54 Å", "adatom's_Hirshfeld_moment_muB": 1.6, "cell's_moment_muB": 1.74, "change_in_the_work_function_eV": -0.11, "adatom's_rough_share_of_the_motion_along_the_path": 0.51, "atoms_around_the_adatom_A": "Mo 0.00 0.00 0.00; Al 0.00 0.85 -2.26; Al 1.41 -1.82 -1.21; Al -1.41 -1.82 -1.21; Al -0.01 2.65 -0.09; Al 2.60 0.60 -1.38; Al -2.61 0.60 -1.38; Al 2.85 2.82 0.11; Al -2.86 2.83 0.11; Al 0.00 -1.38 -3.85"}, "rearranged structure": {"energy_over_the_terrace_site_eV": -3.784, "nearest_neighbours_A": "2 Al at 2.71, 1 Al at 2.72, 1 Al at 2.73, 2 Al at 2.76, 2 Al at 2.77, 2 Al at 2.79", "distance_beyond_the_edge's_row_A": 4.13, "height_over_the_edge's_row_A": -2.41, "most_displaced_atom_of_the_slab": "Al, by 2.81 Å, with its neighbours 1 Al at 2.70, 2 Al at 2.77, 1 Mo at 2.77, 1 Al at 2.79, 2 Al at 2.81, 3 Al at 2.85, 1 Al at 2.87 Å", "adatom's_Hirshfeld_moment_muB": 0.0, "change_in_the_work_function_eV": -0.03, "atoms_around_the_adatom_A": "Mo 0.00 0.00 0.00; Al 1.39 0.32 -2.31; Al -1.39 0.32 -2.31; Al 0.00 1.99 1.85; Al 0.00 -2.04 -1.82; Al 2.76 -0.04 0.13; Al -2.76 -0.04 0.13; Al -1.44 2.33 -0.41; Al 1.44 2.33 -0.41; Al 1.38 -2.35 0.58; Al -1.38 -2.35 0.58; Al 0.00 2.75 -2.83; Al 2.85 -2.09 -1.88; Al -2.85 -2.09 -1.88"}}, "clean_surface": {"work_function_eV": {"r²SCAN+rVV10": 4.23, "PBEsol": 4.17, "RPBE": 4.04}}, "free_atom": {"moment_muB": {"r²SCAN+rVV10": 6.0, "PBEsol": 6.0, "RPBE": 6.0}}, "notes_on_the_results": {"doubts": ["PBEsol converged on a lower minimum than the one given, which the search's last paths don't include, so it may have missed a lower site.", "The search met a structure in which the atom has gone beneath the surface, or displaced or reacted with its atoms, and which is 2.26 eV lower in r²SCAN+rVV10, 2.07 eV lower in PBEsol and 1.69 eV lower in RPBE. So any barriers are those of a metastable adatom, and the barrier to that structure, which wasn't calculated, may be lower."]}, "run_times": ["r²SCAN+rVV10 relaxation of a bulk metal in the DFT code (1 atoms): 7 s on 8 vCPUs (AMD EPYC).", "r²SCAN+rVV10 relaxation of a clean slab (80 atoms): 116 s on 16 vCPUs (AMD EPYC).", "search for sites and paths on the learned potential PET-MAD-S v1.6.0 (81 atoms): 840 s on 8 vCPUs (AMD EPYC).", "r²SCAN+rVV10 single points that steer the search in the DFT code, 13 runs (81 atoms): 49 to 250 s each on 16 vCPUs (AMD EPYC, AMD EPYC 9755, Intel Xeon).", "search for sites and paths on the learned potential PET-OMat-S v1.0.0, corrected to the DFT points so far, 28 runs (81 atoms): 173 to 947 s each on 8 vCPUs (AMD EPYC, Intel Xeon).", "r²SCAN+rVV10 points that settle a minimum, and its search for lower states, in the DFT code, 6 runs (81 atoms): 185 to 372 s each on 16 vCPUs (AMD EPYC, Intel Xeon).", "r²SCAN+rVV10 points that settle a saddle, and its search for lower states, in the DFT code, 7 runs (81 atoms): 317 to 660 s each on 16 vCPUs (AMD EPYC, Intel Xeon).", "r²SCAN+rVV10 single point of a clean slab, with the search for lower states, in the DFT code (80 atoms): 119 s on 16 vCPUs (AMD EPYC).", "r²SCAN+rVV10 states of a free atom in the DFT code (1 atoms): 25 s on 8 vCPUs (AMD EPYC).", "r²SCAN+rVV10 single points for the adatom's vibrations in the DFT code, 6 runs (81 atoms): 239 to 388 s each on 16 vCPUs (AMD EPYC, Intel Xeon).", "PBEsol relaxation of a bulk metal in the DFT code (1 atoms): 5 s on 8 vCPUs (AMD EPYC).", "PBEsol relaxation of a clean slab, 2 runs (80 atoms): 12 to 68 s each on 16 vCPUs (AMD EPYC).", "PBEsol single point of a clean slab, with the search for lower states, in the DFT code (80 atoms): 74 s on 16 vCPUs (AMD EPYC).", "PBEsol states of a free atom in the DFT code (1 atoms): 10 s on 8 vCPUs (AMD EPYC).", "PBEsol points that settle a minimum, and its search for lower states, in the DFT code, 8 runs (81 atoms): 89 to 623 s each on 16 vCPUs (AMD EPYC, Intel Xeon).", "PBEsol points that settle a saddle, and its search for lower states, in the DFT code, 13 runs (81 atoms): 151 to 885 s each on 16 vCPUs (AMD EPYC, Intel Xeon).", "PBEsol single points that steer the search in the DFT code, 6 runs (81 atoms): 48 to 560 s each on 16 vCPUs (AMD EPYC, Intel Xeon).", "RPBE relaxation of a bulk metal in the DFT code (1 atoms): 6 s on 8 vCPUs (AMD EPYC).", "RPBE relaxation of a clean slab, 2 runs (80 atoms): 13 to 66 s each on 16 vCPUs (AMD EPYC).", "RPBE single point of a clean slab, with the search for lower states, in the DFT code (80 atoms): 107 s on 16 vCPUs (AMD EPYC).", "RPBE states of a free atom in the DFT code (1 atoms): 9 s on 8 vCPUs (AMD EPYC).", "RPBE points that settle a minimum, and its search for lower states, in the DFT code, 5 runs (81 atoms): 117 to 1,465 s each on 16 vCPUs (AMD EPYC, Intel Xeon).", "RPBE points that settle a saddle, and its search for lower states, in the DFT code, 10 runs (81 atoms): 146 to 670 s each on 16 vCPUs (AMD EPYC, Intel Xeon).", "RPBE single points that steer the search in the DFT code, 5 runs (81 atoms): 27 to 158 s each on 16 vCPUs (AMD EPYC, Intel Xeon).", "r²SCAN+rVV10 points that settle a minimum, and its search for lower states, in the DFT code (81 atoms): 74 s on one H100.", "PBEsol points that settle a minimum, and its search for lower states, in the DFT code (81 atoms): 48 s on one H100.", "RPBE points that settle a minimum, and its search for lower states, in the DFT code, 2 runs (81 atoms): 30 to 33 s each on one H100.", "RPBE single points that steer the search in the DFT code, 4 runs (81 atoms): 12 to 14 s each on one H100.", "RPBE points that settle a saddle, and its search for lower states, in the DFT code, 2 runs (81 atoms): 25 to 30 s each on one H100."]}